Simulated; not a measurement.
{"formula": "Sn2W3Cl14", "space_group": "P1", "property": "relaxed structure and formation energy", "method": {"name": "r²SCAN+U+rVV10 (U = 3 eV on W)", "program": "dft", "known_error": "On oxides and halides with a U in our tests, it missed measured formation enthalpies by 0.03 eV per atom and volumes by 2% on average. Its competing phases and elements may have used any of our builds. Put on one zero, their energies agreed within 0.13 meV per atom in nine of ten, but about one magnetic run in fifty ended in another state."}, "notes": ["A learned potential took the relaxation's first steps, and DFT finished it. No distortion of lower symmetry was looked for, except any that an order of spins or orbitals brings, so the crystal may be unstable against one.", "The values with spin–orbit coupling rest on a further run, with no atom moved and the spins started along c. All the others leave it out.", "The hull is built from a list of measured and predicted phases of these elements, in the same method. Most of those were relaxed by a learned potential and then loosely by DFT, which in a few left the potential's cell as it was.", "The energies of the metals with a U, and of O₂, F₂ and Cl₂, each have a shift that is fitted to measured formation enthalpies.", "A label such as Sn1 counts that element's sites, in the structure's order.", "The formation energy is relative to grey Sn, W's fitted energy and Cl₂'s fitted energy.", "Its gap is called direct or indirect in the zone of the magnetic cell, which is twice as large as the crystal's primitive cell and folds its bands.", "The formation energy isn't corrected for spin–orbit coupling.", "The magnetic orders were compared without spin–orbit coupling, which is strong on W, and can change which is lowest.", "r²SCAN+U+rVV10 can choose the wrong magnetic order, or give one to a crystal that really has none.", "With a U, an order of the d orbitals can distort a crystal far more than it really does."], "caution": "Some of these results are doubtful; see the notes after them.", "values": {"formation_energy_eV_per_atom": -1.03, "energy_above_hull_meV_per_atom": 70, "band_gap_eV": 0.9, "gap_is_direct": true, "least_direct_gap_eV": 0.9, "density_g_per_cm3": 4.19, "volume_Å3_per_atom": 26.83, "magnetic_order": "antiferromagnetic", "kind_of_order_is_decided_in_this_method": true, "net_moment_μB_per_formula_unit": 0.0, "band_gap_with_spin_orbit_eV": 0.89, "dimensions_of_bonding": 2, "is_polar": true, "nearest_neighbours_Å": {"W–Cl": 2.31, "Sn–Cl": 2.42}, "neighbours": {"Sn1": "4 Cl (1 at 2.44, 2 at 2.78 and 1 at 2.81 Å) [SnCl₄, all to one side, with angles of 79 to 128°]", "Sn2": "4 Cl (1 at 2.42 and 3 at 2.74 to 3.14 Å) [SnCl₄, all to one side, with angles of 77 to 126°; 1 more Cl at 3.32 Å]", "Sn3": "6 Cl at 2.64 to 2.70 Å [SnCl₆ octahedron, angles 77 to 104°]", "Sn4": "6 Cl at 2.67 to 3.05 Å", "W1, W3, W4, W5 and W6": "6 Cl at 2.41 to 2.55 Å [WCl₆ octahedron, angles 83 to 96°]", "W2": "6 Cl at 2.31 to 2.55 Å [WCl₆ octahedron, uneven bonds, angles 86 to 95°]", "Cl1 and Cl28": "1 Sn at 2.42 to 2.44 Å", "Cl2, Cl3, Cl4, Cl8, Cl9, Cl11, Cl12, Cl14, Cl15, Cl17, Cl19, Cl21, Cl23, Cl25, Cl26 and Cl27": "1 W at 2.37 to 2.44 Å and 1 Sn at 2.64 to 2.91 Å (W–Cl–Sn 90 to 134°)", "Cl5, Cl6, Cl13, Cl16, Cl22 and Cl24": "2 W at 2.42 to 2.51 Å (93 to 98° apart)", "Cl7 and Cl18": "1 W at 2.31 to 2.33 Å and 1 Sn at 3.05 to 3.14 Å (W–Cl–Sn 92 to 131°)", "Cl10 and Cl20": "3 W at 2.55 Å"}, "shortest_distances_of_other_pairs_Å": {"W–W": 3.59, "Sn–W": 3.77}, "lowest_mixture_of_other_formulas": [{"formula": "WCl3", "space_group": "R-3", "share_of_atoms": 0.632, "formation_energy_eV_per_atom": -1.085}, {"formula": "SnCl2", "space_group": "Pnma", "share_of_atoms": 0.237, "formation_energy_eV_per_atom": -1.144, "structure_is_from": "the Materials Project"}, {"formula": "SnCl4", "space_group": "P2_1/c", "share_of_atoms": 0.132, "formation_energy_eV_per_atom": -1.094, "structure_is_from": "the Materials Project"}], "energy_above_that_mixture_meV_per_atom": 70}, "structure": {"cell": {"a": 9.868, "b": 10.179, "c": 11.577, "alpha": 89.35, "beta": 89.85, "gamma": 61.28}, "sites": [["Sn", "1a", 0, 0, 0], ["Sn", "1a", 0.0328, 0.9988, 0.4957], ["Sn", "1a", 0.3551, 0.3197, 0.9207], ["Sn", "1a", 0.6966, 0.6646, 0.4469], ["W", "1a", 0.1235, 0.3905, 0.4069], ["W", "1a", 0.435, 0.4786, 0.4059], ["W", "1a", 0.508, 0.895, 0.9074], ["W", "1a", 0.5161, 0.0832, 0.4047], ["W", "1a", 0.6224, 0.4906, 0.9073], ["W", "1a", 0.9259, 0.5953, 0.9082], ["Cl", "1a", 0.0452, 0.9694, 0.7037], ["Cl", "1a", 0.0479, 0.2549, 0.5433], ["Cl", "1a", 0.0927, 0.3736, 0.0235], ["Cl", "1a", 0.1488, 0.537, 0.7893], ["Cl", "1a", 0.2125, 0.5391, 0.2842], ["Cl", "1a", 0.2764, 0.165, 0.2879], ["Cl", "1a", 0.2986, 0.6687, 0.5345], ["Cl", "1a", 0.3034, 0.935, 0.0416], ["Cl", "1a", 0.3446, 0.1116, 0.7902], ["Cl", "1a", 0.3645, 0.3122, 0.53], ["Cl", "1a", 0.3996, 0.5304, 0.0222], ["Cl", "1a", 0.4322, 0.9397, 0.5239], ["Cl", "1a", 0.4582, 0.7195, 0.7895], ["Cl", "1a", 0.493, 0.6372, 0.2877], ["Cl", "1a", 0.5646, 0.0613, 0.0232], ["Cl", "1a", 0.5732, 0.2577, 0.2846], ["Cl", "1a", 0.5742, 0.3225, 0.7896], ["Cl", "1a", 0.6627, 0.3908, 0.5117], ["Cl", "1a", 0.6722, 0.8661, 0.2872], ["Cl", "1a", 0.6837, 0.6632, 0.0278], ["Cl", "1a", 0.7385, 0.0186, 0.5302], ["Cl", "1a", 0.7492, 0.8226, 0.7947], ["Cl", "1a", 0.7769, 0.2973, 0.0449], ["Cl", "1a", 0.8485, 0.4434, 0.7862], ["Cl", "1a", 0.8954, 0.4662, 0.2899], ["Cl", "1a", 0.9819, 0.7396, 0.045], ["Cl", "1a", 0.9836, 0.6183, 0.5187], ["Cl", "1a", 0.9964, 0.9988, 0.2106]], "relaxed_in": "r²SCAN+U+rVV10 (U = 3 eV on W)", "before_relaxation": {"source": "a calculated one from the Materials Project", "space_group": "P6_3", "cell": {"a": 9.636, "c": 12.374}, "sites": [["Sn", "2a", 0, 0, 0], ["Sn", "2b", "1/3", "2/3", 0.0415], ["W", "6c", 0.1476, 0.5936, 0.5754], ["Cl", "2a", 0, 0, 0.3069], ["Cl", "2b", "1/3", "2/3", 0.4276], ["Cl", "6c", 0.018, 0.6463, 0.9761], ["Cl", "6c", 0.0276, 0.7086, 0.464], ["Cl", "6c", 0.1007, 0.496, 0.1858], ["Cl", "6c", 0.1966, 0.4419, 0.7089]]}}, "notes_on_the_results": {"notes": ["The crystal's relaxation began in space group P6_3 with 38 atoms in the primitive cell, and didn't keep that symmetry.", "Through their 4 Cl, Sn1 and Sn2 each share corners with 3 W. Through their 6 Cl, Sn3 and Sn4 each share edges with 3 W. Through its 6 Cl, each W shares edges with 1 Sn and 2 W, and a corner with 1 Sn.", "The strongest bonds, judged by their lengths, form layers, and the shortest contact between those is Sn–Cl at 3.32 Å.", "Another structure of this formula, one from the Materials Project in space group P1 too but with its atoms arranged differently, lies 7 meV per atom above the crystal.", "Occupations of the d shells' natural orbitals, out of 1 for each spin, with U = 3 eV on W: W1, majority 0.98 × 2, 0.97, 0.33, 0.32 and minority 0.29, 0.27, 0.10 × 2, 0.09; W3, majority 0.98 × 2, 0.94, 0.34, 0.32 and minority 0.29, 0.27, 0.11, 0.10 × 2; W2, majority 0.98 × 2, 0.43, 0.36, 0.30 and minority 0.37, 0.34, 0.20, 0.15 × 2; W6, majority 0.98 × 2, 0.94, 0.34, 0.32 and minority 0.29, 0.27, 0.11, 0.10 × 2. Other sites are left out.", "The electrons with a U may settle in several states, and this is the lowest that a search found in this cell. The orbitals with a U have less symmetry than the starting structure, and the atoms were free to follow.", "A U works against bonds between atoms of Mo or W, and favours moments in their place. In our tests the U stretched the Mo–Mo pairs of four halides 0.6 to 0.7 Å beyond their measured lengths, which r²SCAN alone missed by 0.2 to 0.3. It stretched two other crystals' by 0.2, and left several as they were. In this crystal, atoms of Mo or W have moments, and their polyhedra share edges or faces. Not all such neighbours really bond. But if these do, their moments, their couplings and the gap may be false, and a form with shorter bonds may be more stable.", "The gap in r²SCAN+U+rVV10 may be too narrow, but a U on Mo or W can also open a gap in a crystal that is really a metal."]}, "run_times": {"relaxation_and_ground_state": ["The learned potential PET-MAD, first guess at the structure, which DFT may not use (38 atoms): 12 s on 4 vCPUs (AMD EPYC).", "r²SCAN+U+rVV10 single point (38 atoms, 18 k-points, spin-polarised): 1.9 min on 16 vCPUs (Intel Xeon).", "r²SCAN+U+rVV10 search for the lowest filling of the orbitals, 3 runs (spin-polarised, light settings): from 3.5 min (76 atoms, 2 k-points) to 27 min (38 atoms, 2×2×2 k-mesh) on 16 vCPUs (Intel Xeon), summing to 41 min.", "r²SCAN+U+rVV10 single point, 70 runs: from 32 s (76 atoms, 4 k-points, spin-polarised, light settings) to 7.8 min (38 atoms, 4×4×4 k-mesh, spin-polarised) on 16 vCPUs, summing to 2.2 h.", "r²SCAN+U+rVV10 relaxation, 18 runs (spin-polarised): from 3.7 min (38 atoms, 48 k-points, 2 steps) to 17 min (38 atoms, 3×3×3 k-mesh, 12 steps) on 16 vCPUs, summing to 3.0 h.", "r²SCAN+U+rVV10 single point with band energies, 3 runs (76 atoms, spin-polarised): from 2.2 min (8 k-points, bands at 13 k-points) to 8.0 min (24 k-points, bands at 37 k-points) on 16 vCPUs (Intel Xeon), summing to 15 min.", "r²SCAN+U+rVV10+SOC single point with band energies (76 atoms, 8 k-points, bands at 13 k-points): 13 min on 16 vCPUs (Intel Xeon).", "Together these used 103 vCPU-hours."]}}